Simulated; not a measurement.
{"formula": "Zr5FeBi2", "space_group": "Pbam", "property": "magnetic ordering temperature, exchange couplings and magnons", "method": {"name": "r²SCAN linear response, with a classical Monte Carlo", "program": "The DFT code and UppASD 6.0.2"}, "notes": ["The spins are turned slightly, with all the electrons free to relax, and the energy is mapped on E = −Σ J e·e over pairs of unit vectors, so a positive J favours parallel spins.", "The response is on a k-mesh of 360 points, with 172 empty bands and a smearing of 0.1 eV.", "The model leaves out anisotropy, which can hold a collinear order against a small gain.", "The Curie–Weiss temperature is much rougher than an ordering temperature, and can have the wrong sign where couplings compete.", "A coupling's neighbours are the number of such pairs that an atom of its first site has, on average.", "An element's sites are numbered as they come in the structure.", "The values leave out spin–orbit coupling.", "The remaining notes are on the crystal's structure and ground state.", "r²SCAN puts the magnetic metals Cr, Fe and Co too low in energy beside many of their compounds, so one that has been made can seem unstable, most of all where that element is among its competing phases.", "r²SCAN can give a metal moments that are too large, or that the real one lacks, and can choose the wrong order."], "caution": "Some of these results are doubtful; see the notes after them.", "values": {"curie_temperature_K": null, "mean_field_temperature_K": null, "curie_weiss_temperature_K": 39, "model_keeps_the_order": false, "magnon_bandwidth_meV": null, "mean_spins_within_spheres_μB": {"Fe": 0.84}, "chief_couplings": [{"pair": "Fe–Fe", "distance_Å": 4.18, "neighbours": 2, "J_meV": 2.04}, {"pair": "Fe–Fe", "distance_Å": 6.93, "neighbours": 4, "J_meV": 0.21}, {"pair": "Fe–Fe", "distance_Å": 8.09, "neighbours": 8, "J_meV": 0.54}, {"pair": "Fe–Fe", "distance_Å": 8.36, "neighbours": 2, "J_meV": 1.7}, {"pair": "Fe–Fe", "distance_Å": 8.48, "neighbours": 4, "J_meV": -0.98}, {"pair": "Fe–Fe", "distance_Å": 10.86, "neighbours": 8, "J_meV": 0.24}, {"pair": "Fe–Fe", "distance_Å": 11.15, "neighbours": 4, "J_meV": 0.38}]}, "structure": {"cell": {"a": 7.38, "b": 11.731, "c": 4.178}, "sites": [["Zr", "2a", 0, 0, 0], ["Zr", "4g", 0.1324, 0.3142, 0], ["Zr", "4h", 0.1846, 0.5653, 0.5], ["Fe", "2c", 0, 0.5, 0], ["Bi", "4h", 0.0724, 0.8222, 0.5]], "relaxed_in": "r²SCAN", "starting_structure": "a calculated one from the Alexandria database"}, "ground_state": {"method": "r²SCAN", "program": "dft", "energy_above_hull_meV_per_atom": 90, "magnetic_order": "ferrimagnetic"}, "notes_on_the_results": {"notes": ["In this calculation it is a metal. The moments on Zr1 (0.36 μB) and Zr3 (0.14 μB) count as induced, and not as spins.", "All of one atom's couplings add up to: Fe +9.96 meV. The model fades them out between 7 and 14 Å, and each sum is of the faded ones, though the chief couplings are given whole.", "Cooled in UppASD, the model ends in a spiral or canted state, 0.95 meV per spin below this order. That gain is 16.1% of the cooled state's energy. In that state the Fe–Fe pairs at 8.09 Å that are parallel in this order have a mean cosine of +0.45, and the Fe–Fe pairs at 8.48 Å that are parallel in this order have a mean cosine of −0.60.", "In a classical Monte Carlo (UppASD) the cooled state orders at 31 K, against 46 K in mean field. Since that state isn't the collinear order that was calculated, neither of its temperatures is given as a value. Couplings from small turns may not hold so far from the calculated order, so they suggest only that turning some spins would lower it. Moments this small change their size as they turn, which the model leaves out, so the temperatures may be wrong by a factor of two or more."]}, "run_times": {"this_property": ["r²SCAN single point (16 atoms, 48 k-points, spin-polarised, light settings): 39 s on 4 vCPUs (Intel Xeon).", "r²SCAN single point with exchange couplings (16 atoms, 360 k-points, spin-polarised): 38 min on 32 vCPUs (Intel Xeon).", "UppASD, classical Heisenberg Monte Carlo temperature scan with the model's ground state (2 spins and 58 couplings per cell, supercells of some thousands of spins): 45 s on 16 vCPUs (Intel Xeon).", "Together these used 21 vCPU-hours."]}}